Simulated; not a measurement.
{"material": "amorphous Ge₁₅Te₇₅Se₁₀", "family": "selector and phase-change alloys", "design": {"base": "Te", "second": "Ge", "second_percent": 15, "third": "Se", "third_percent": 10, "fourth": null, "fourth_percent": 0}, "nominal_atomic_percent": {"Ge": 15.0, "Se": 10.0, "Te": 75.0}, "method": "A learned potential (a NEP) cooled 6 melts of about 100 atoms (starting temperature 1200 K) at 0.7 K/ps, under 0.3 GPa, and another, PET-MAD, annealed them. r²SCAN+rVV10 then relaxed each glass's atoms and volume at 0 K. The melts were cooled under a load, which was chosen to bring six trial glasses near their measured densities. So fast a quench leaves more disorder than a real glass has, and the composition may really crystallise or unmix. VASP then calculated the cells in r²SCAN+rVV10 at one k-point, without spin. A cell counts as relaxed if no force is over 0.15 eV/Å. A learned potential proposes how the ions follow a strain or a field, and directions in which it slides are pinned. That can leave one cell's modulus a fifth too high. The moduli are Voigt's averages, an upper bound. Neighbours are counted within 0.4 Å of the sum of their covalent radii but not across four-membered rings, and their means are over the atoms. The mean bond length averages each kind of bond's median. The formation energy is from the elements' crystals and molecules, whose runs had their own cutoff and k-meshes, with no correction. The electrons' responses are plain r²SCAN's. The spectrum is of independent electrons on a finer mesh, with the empty bands raised by HSE06's shift. Tauc's line is fitted where α is 100,000 to 400,000 per cm. The index is at 1550 nm, from that spectrum alone. The index leaves out the defects' absorption, below the Tauc gap or under 0.25 eV in r²SCAN. A nearly gapless cell's index can be a fifth from the others'.", "check_against_measurements": {"summary": "Against measurements on chalcogenide films and glasses, this method's mean error, and its root-mean-square error in a change, were: density 3% low and 4% (32 cases, and 1 with no value); Young's modulus 14% low and 20% (32 cases); index 7% high and 11% (18 cases); dielectric constant κ 4% high and 24% (8 cases, and 2 with no value); Tauc gap 22% low and 29% (27 cases). Over amorphous materials of all sorts, they were 1% high and 2% for 50 bond lengths, and 1% high and 13% for 53 coordination numbers. Between like materials the Tauc gap did no better than predicting no change. There were too few cases to judge dielectric constant κ. No formation energy or thermal conductivity was compared.", "properties": {"density": {"bar": "met", "least_change_taken_as_resolved": "10%"}, "Young's modulus": {"bar": "missed, with an error in a change of 20%, against a bar of 13% and 44% for predicting no change", "least_change_taken_as_resolved": "22%"}, "refractive index": {"bar": "missed, with an error in a change of 11%, against a bar of 3.5% and 22% for predicting no change", "least_change_taken_as_resolved": "13%"}, "mean bond length": {"bar": "missed, with an error in a change of 2.7% among films, against a bar of 2% and 22% for predicting no change", "least_change_taken_as_resolved": "4%"}, "mean coordination number": {"bar": "missed, with an error in a change of 13% (15% among films), against a bar of 10% and 69% for predicting no change", "least_change_taken_as_resolved": "17%"}}, "failed": {"Tauc gap, between like materials": "an error in a change of 29%, against a bar of 9% and 24% for predicting no change"}}, "remarks": ["Tauc's line is fitted to the cells' mean r²SCAN spectrum of independent electrons, raised by that much, where α is 100,000 to 400,000 cm⁻¹."], "density_g_per_cm3": {"mean": 5.403, "standard_error": 0.011, "cells": 6}, "youngs_modulus_gpa": {"mean": 18.53, "standard_error": 0.382, "cells": 6}, "refractive_index": {"mean": 4.386, "standard_error": 0.035, "cells": 4}, "tauc_gap_ev": {"mean": 0.567, "standard_error": 0.059, "cells": 4}, "mean_coordination": {"mean": 2.467, "standard_error": 0.027, "cells": 6}, "mean_bond_length_angstrom": {"mean": 2.704, "standard_error": 0.006, "cells": 6}, "formation_energy_ev_per_atom": {"mean": 0.06, "standard_error": 0.004, "cells": 6}, "reuss_lower_bound_on_youngs_modulus_gpa": 17.118, "neighbours": {"Ge": {"Ge": {"number": 0.133, "median_distance_angstrom": 2.52}, "Se": {"number": 1.178, "median_distance_angstrom": 2.395}, "Te": {"number": 2.578, "median_distance_angstrom": 2.632}}, "Se": {"Ge": {"number": 1.767, "median_distance_angstrom": 2.395}, "Te": {"number": 0.267, "median_distance_angstrom": 2.625}}, "Te": {"Ge": {"number": 0.516, "median_distance_angstrom": 2.632}, "Se": {"number": 0.036, "median_distance_angstrom": 2.625}, "Te": {"number": 1.689, "median_distance_angstrom": 2.84}}}, "spectrum": {"note": "Near and below the gap it includes the defect states that so fast a quench leaves.", "photon_energy_ev": [0.1, 0.6, 1.1, 1.6, 2.1, 2.6, 3.1, 3.6], "epsilon_2": [0.0, 9.508, 8.532, 14.134, 16.345, 16.323, 13.574, 10.783]}, "notes_on_the_results": {"remarks": ["Cell 1 gave no response to a field. Its gap in r²SCAN is under 0.25 eV, which is too narrow for a finite field.", "Cell 2 gave no response to a field. Its gap in r²SCAN is under 0.25 eV, which is too narrow for a finite field.", "Cell 3 gave no response to a field. Its gap in r²SCAN is under 0.25 eV, which is too narrow for a finite field.", "Cell 4 gave no response to a field. Its gap in r²SCAN is under 0.25 eV, which is too narrow for a finite field.", "HSE06's highest filled and lowest empty levels at Γ, which may be a defect's, lie 0.45, 0.24, 0.34, 0.38 eV apart in the cells. It puts the six levels on each side of the gap 0.29 eV further apart, on average, than r²SCAN does.", "The cells' own indices are 4.476, 4.415, 4.357, 4.306, and those cells' mean density is 5.411 g/cm³.", "These cells' mean spectrum absorbs at the index's wavelength (α is about 60,000 cm⁻¹), so that figure is the real part."]}, "run_times": ["melt and quench on a learned NEP in LAMMPS, and an anneal on PET-MAD-S 1.6, 6 runs (100 atoms): 902 to 1,814 s each on 4 vCPUs (AMD EPYC).", "r²SCAN+rVV10 relaxation in VASP, 6 runs (100 atoms): 1,086 to 2,111 s each on 16 vCPUs (AMD EPYC, Intel Xeon).", "a step, with no result, 4 runs: 59 to 139 s each on 16 vCPUs (AMD EPYC, Intel Xeon).", "r²SCAN+rVV10 elastic constants in VASP, 6 runs (100 atoms): 976 to 1,600 s each on 16 vCPUs (AMD EPYC, Intel Xeon).", "HSE06 levels in VASP, 4 runs (100 atoms): 128 to 281 s each on 16 vCPUs (AMD EPYC).", "r²SCAN optical spectrum in VASP, 4 runs (100 atoms): 558 to 994 s each on 16 vCPUs (AMD EPYC, Intel Xeon)."]}